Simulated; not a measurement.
{"formula": "CsRbTeSe", "space_group": "P3m1", "property": "phonon spectrum", "method": {"name": "harmonic phonons by finite displacements in r²SCAN+rVV10", "program": "The DFT code for the forces and phonopy 4.13 for the interpolation, with our own scripts for the force constants and sums", "known_error": "In our tests of r²SCAN on insulators without moments, the highest optical frequency at Γ, without any longitudinal shift, was typically 1.3% from the measured one (91 crystals) and the entropy at 298 K 1.2% (62), with nine in ten within about 6 and 4%, but one soft polar mode was 30% too low."}, "notes": ["The force constants are from frozen waves at 4 distinct wavevectors, on a superlattice that is at least 11 Å across.", "The LO–TO splitting is from Born charges and ε∞ found by perturbation theory with r²SCAN.", "The optical frequencies at Γ are without the shift of the longitudinal modes.", "The sums over the modes are given whether or not the crystal survives to each temperature, and leave out anharmonicity and thermal expansion.", "An instability between the calculated wavevectors could be missed, as could a weak one to a uniform strain.", "The Debye temperature is that of a Debye spectrum with the same mean frequency, and can lie far from the usual one, which rests on the sound waves.", "The dispersion's lines are in the reciprocal axes of the conventional cell, and run from Γ up to the wave that doubles the primitive cell. A point with * is interpolated, which is least sure for the lowest branches, and can make a real mode imaginary. At ζ = 0 the longitudinal modes have their shift for that direction.", "The values leave out spin–orbit coupling.", "The remaining notes are on the crystal's structure and ground state.", "Without spin–orbit coupling, a narrow gap in r²SCAN+rVV10 of a compound of Sb, Te, Hg or Tl can be too wide as well as too narrow.", "With spin–orbit coupling a gap in r²SCAN+rVV10 is usually too narrow, so it needn't be nearer the real one than the gap without."], "structure": {"cell": {"a": 5.71, "c": 6.335}, "sites": [["Cs", "1a", 0, 0, 0], ["Rb", "1b", "1/3", "2/3", 0.4455], ["Te", "1c", "2/3", "1/3", 0.6779], ["Se", "1c", "2/3", "1/3", 0.2662]], "relaxed_in": "r²SCAN+rVV10", "starting_structure": "a calculated one from the Alexandria database"}, "values": {"has_imaginary_modes": false, "highest_frequency_cm-1": 221, "optical_frequencies_at_gamma_cm-1": [56, 56, 59, 67, 68, 68, 101, 101, 214], "highest_longitudinal_frequency_at_gamma_cm-1": 216, "frequencies_at_zone_boundary_cm-1": {"M": [18, 26, 45, 49, 57, 62, 63, 77, 84, 94, 102, 214], "A": [33, 33, 41, 42, 42, 59, 81, 84, 84, 100, 100, 221], "L": [36, 36, 44, 45, 51, 68, 71, 85, 91, 94, 99, 220]}, "dispersion_cm-1": {"(ζ, 0, 0)": {"ζ = 0": [0, 0, 0, 56, 57, 59, 67, 68, 70, 101, 120, 214], "ζ = 1/8*": [10, 12, 22, 50, 56, 60, 67, 69, 71, 101, 118, 214], "ζ = 1/4*": [19, 22, 39, 46, 57, 57, 65, 69, 77, 101, 112, 214], "ζ = 3/8*": [22, 24, 40, 53, 57, 60, 64, 72, 81, 102, 102, 214], "ζ = 1/2": [18, 26, 45, 49, 57, 62, 63, 77, 84, 94, 102, 214]}, "(ζ, ζ, 0)": {"ζ = 0": [0, 0, 0, 56, 57, 59, 67, 68, 70, 101, 120, 214], "ζ = 1/6*": [23, 28, 36, 48, 53, 61, 66, 68, 77, 101, 109, 214], "ζ = 1/4*": [27, 32, 40, 48, 56, 61, 68, 73, 80, 98, 101, 214], "ζ = 1/3*": [27, 33, 43, 52, 54, 58, 70, 77, 84, 90, 100, 214], "ζ = 1/2": [18, 26, 45, 49, 57, 62, 63, 77, 84, 94, 102, 214]}, "(0, 0, ζ)": {"ζ = 0": [0, 0, 0, 56, 56, 64, 68, 68, 79, 101, 101, 216], "ζ = 1/8*": [10, 10, 14, 54, 54, 63, 71, 71, 79, 101, 101, 217], "ζ = 1/4*": [20, 20, 27, 50, 50, 62, 77, 77, 80, 100, 100, 219], "ζ = 3/8*": [29, 29, 37, 45, 45, 60, 81, 82, 82, 100, 100, 221], "ζ = 1/2": [33, 33, 41, 42, 42, 59, 81, 84, 84, 100, 100, 221]}}, "density_of_states": {"bin_width_cm-1": 20, "percent_of_modes": [1, 19, 22, 23, 16, 10, 0, 0, 0, 0, 7, 1]}, "mean_frequency_cm-1": 76, "mean_frequency_by_element_cm-1": {"Cs": 54, "Rb": 73, "Te": 76, "Se": 100}, "debye_temperature_of_the_mean_frequency_K": 146, "widest_gap_cm-1": 94, "branch_groups": [{"branches": 11, "range_cm-1": [0, 120], "kinetic_energy_percent": {"Cs": 27, "Rb": 27, "Te": 24, "Se": 22}}, {"branches": 1, "range_cm-1": [214, 221], "kinetic_energy_percent": {"Se": 63, "Te": 37}}], "zero_point_energy_meV_per_atom": 14.1, "vibrational_free_energy_meV_per_atom": {"50 K": 11, "100 K": 0, "200 K": -39, "298 K": -90, "600 K": -290, "1000 K": -616}, "vibrational_entropy_J_per_K_mol_atoms": {"50 K": 14.6, "100 K": 28.5, "200 K": 44.6, "298 K": 54.4, "600 K": 71.7, "1000 K": 84.4}, "isochoric_heat_capacity_J_per_K_mol_atoms": {"50 K": 17.4, "100 K": 22.2, "200 K": 24.1, "298 K": 24.6, "600 K": 24.8, "1000 K": 24.9}, "isochoric_specific_heat_at_298_K_J_per_g_K": 0.231, "mean_on_site_force_constant_N_per_m": {"Cs": 25, "Rb": 31, "Te": 68, "Se": 66}, "rms_displacement_along_one_axis_at_298_K_Å": {"Cs": 0.174, "Rb": 0.186, "Te": 0.177, "Se": 0.174}, "rms_displacement_along_one_axis_at_0_K_Å": {"Cs": 0.052, "Rb": 0.058, "Te": 0.051, "Se": 0.056}, "rms_displacement_by_axis_at_298_K_Å": {"Cs": {"c": 0.188, "perpendicular to c": 0.167}, "Rb": {"c": 0.228, "perpendicular to c": 0.161}, "Te": {"c": 0.163, "perpendicular to c": 0.183}, "Se": {"c": 0.163, "perpendicular to c": 0.179}}}, "ground_state": {"method": "r²SCAN+rVV10", "program": "dft", "energy_above_hull_meV_per_atom": 37, "magnetic_order": "none"}, "notes_on_the_results": {"notes": ["The zone's boundary is listed only where a wave doubles the cell. The softest mode there has 35% of its kinetic energy on Te, 27% on Rb, 22% on Cs and 16% on Se."]}, "run_times": {"this_property": ["r²SCAN+rVV10 single point (4 atoms, 8×8×8 k-mesh): 20 s on 4 vCPUs (Intel Xeon).", "r²SCAN+rVV10 single point, 28 runs: from 7 s to 49 s (both of those: 4 atoms, 8×8×8 k-mesh) on 16 vCPUs, summing to 13 min.", "r²SCAN DFPT permittivity and Born charges with their ground state (4 atoms, 144 k-points, further k-points of its own for the field's response): 44 s on 4 vCPUs (Intel Xeon).", "phonopy, phonon spectrum and thermal properties from given force constants (4 atoms): 1 s on 4 vCPUs (AMD EPYC).", "phonopy, phonon density of states from given force constants (4 atoms): 1 s on 4 vCPUs (AMD EPYC).", "phonopy, phonon dispersion from given force constants (4 atoms): 1 s on 4 vCPUs (AMD EPYC).", "Together these used 3.5 vCPU-hours."]}}